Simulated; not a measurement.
{"formula": "Na3Rh(NO2)6", "space_group": "R-3m", "property": "electric field gradients and quadrupole couplings", "method": {"name": "r²SCAN", "program": "dft", "known_error": "In our tests on 74 crystals, 83 quadrupole couplings of various elements lay typically 10% from the measured ones, and within 25% four times in five, though small ones can be far off."}, "notes": ["The gradients are for atoms at rest. Vzz is the tensor's principal value of largest size. A coupling is the size of eQVzz/h, for the isotope's tabulated quadrupole moment Q (Stone, IAEA, INDC(NDS)-0833, 2021). A site's number counts its element's sites in the structure's order.", "The remaining notes are on the crystal's structure and ground state.", "In our tests on compounds of Rh, Ir, Pd, Pt or Au with oxygen or a halogen, the gap in r²SCAN was typically 30 to 50% narrower than HSE06's, which may itself be too wide."], "values": {"sites": {"Na1": {"Vzz_1e21_V_per_m2": -0.34, "asymmetry": 0.0, "Vzz_axis": "along c", "isotope": "23Na", "quadrupole_coupling_size_MHz": 0.86, "highest_NQR_line_MHz": 0.43}, "Na2": {"Vzz_1e21_V_per_m2": -0.81, "asymmetry": 0.0, "Vzz_axis": "along c", "isotope": "23Na", "quadrupole_coupling_size_MHz": 2.04, "highest_NQR_line_MHz": 1.02}, "Rh": {"Vzz_1e21_V_per_m2": 0.026, "asymmetry": 0.0}, "N": {"Vzz_1e21_V_per_m2": -7.14, "asymmetry": 0.18, "isotope": "14N", "quadrupole_coupling_size_MHz": 3.53, "highest_NQR_line_MHz": 2.81}, "O1": {"Vzz_1e21_V_per_m2": -20.3, "asymmetry": 0.61, "isotope": "17O", "quadrupole_coupling_size_MHz": 12.6, "highest_NQR_line_MHz": 3.55}, "O2": {"Vzz_1e21_V_per_m2": -20.1, "asymmetry": 0.72, "isotope": "17O", "quadrupole_coupling_size_MHz": 12.5, "highest_NQR_line_MHz": 3.46}}}, "structure": {"cell": {"a": 7.945, "c": 14.718}, "sites": [["Na", "3a", 0, 0, 0], ["Na", "6c", 0, 0, 0.2328], ["Rh", "3b", 0, 0, 0.5], ["N", "18h", 0.1259, 0.8741, 0.5773], ["O", "18h", 0.1244, 0.8756, 0.6607], ["O", "18h", 0.1283, 0.8717, 0.1291]], "relaxed_in": "r²SCAN", "starting_structure": "a measured one from the Crystallography Open Database"}, "ground_state": {"method": "r²SCAN", "program": "dft", "energy_above_hull_meV_per_atom": 65, "magnetic_order": "none"}, "run_times": {"this_property": ["r²SCAN single point with electric field gradients (22 atoms, 175 k-points): 15 s on 4 vCPUs (AMD EPYC)."]}}